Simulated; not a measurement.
{"formula": "AlSb", "space_group": "F-43m", "property": "point defect", "of": {"defect": "Sb vacancy"}, "method": {"name": "HSE06 supercell at one k-point, with the atoms relaxed from where r²SCAN+rVV10 left them after a search in PBEsol, and corrected for its size, with r²SCAN+rVV10's changes of energy in a larger supercell of 128 atoms", "program": "VASP 6.6.1, with our DFT code for the band gap and the permittivities, and pydefect 0.10.1 for the correction", "known_error": "Seven anion vacancies' levels were 0.5 eV from measured ones on average; those tests had no larger supercell and no relaxation in the hybrid."}, "notes": ["Charges from +3 to −3 were calculated, in a supercell of 54 atoms whose images lie 13.1 Å apart. There, at one mean-value k-point, away from Γ, VASP relaxed 20 defect structures with PBEsol, and then, with r²SCAN+rVV10, the best at each charge that the defect held. A relaxation stops, often at its first step in the second functional, once it is predicted to gain under 4 meV more in the first or 8 meV in the second, and that gain is counted. One that runs out of steps may have up to 50 meV left. The size correction (after Kumagai and Oba) uses a static permittivity of 11.4.", "The remaining notes are on the crystal's structure and ground state.", "The gap in r²SCAN+rVV10 is typically 20 to 30% too narrow, by our tests.", "With spin–orbit coupling a gap in r²SCAN+rVV10 is usually too narrow, so it needn't be nearer the real one than the gap without."], "caution": "Some of these results are doubtful; see the notes after them.", "values": {"host_band_gap_eV": 1.76, "stable_charges": [1, -1, -3], "further_charges_may_be_stable": true, "transition_levels": [{"charges": "+1/-1", "above_valence_band_eV": 0.93, "below_conduction_band_eV": 0.84}, {"charges": "-1/-3", "above_valence_band_eV": 1.09, "below_conduction_band_eV": 0.67}]}, "structure": {"cell": {"a": 6.158}, "sites": [["Al", "4a", 0, 0, 0], ["Sb", "4c", 0.25, 0.25, 0.25]], "relaxed_in": "r²SCAN+rVV10", "starting_structure": "a measured one from the Crystallography Open Database"}, "ground_state": {"method": "r²SCAN+rVV10", "program": "our DFT code", "energy_above_hull_meV_per_atom": 0, "magnetic_order": "none"}, "notes_on_the_results": {"notes": ["VASP then relaxed the perfect cell and five of the defect's structures in HSE06, on the same lattice but without dispersion forces. The perfect cell's atoms hardly moved. The valence-band top is the perfect cell's highest level, moved by r²SCAN's step from its k-point to the true top, and the gap of 1.8 eV is HSE06's by our DFT code. These values leave out spin–orbit coupling, which narrows the ground state's gap by 0.21 eV.", "With r²SCAN+rVV10, VASP also relaxed the states that are stable or nearly so in a larger supercell, of 128 atoms whose images lie 17.4 Å apart, and corrected them likewise. That changed their energies by +0.03 eV at +1, +0.01 eV at 0, +0.09 eV at −1, +0.18 eV at −2 and +0.11 eV at −3. HSE06 wasn't run in that cell, and its energies at those charges are given the same changes.", "As the Fermi level rises through the gap, the defect's charge goes from +1 to −1, then −3. (+1/−1) lies 0.93 eV above the valence-band top and 0.84 eV below the conduction-band bottom. It takes more than one electron at once, but there the charge 0 lies 0.02 eV higher, so near that a negative U isn't shown. (−1/−3) lies 1.09 eV above the valence-band top and 0.67 eV below the conduction-band bottom. It takes more than one electron at once, but there the charge −2 lies 0.06 eV higher, so near that a negative U isn't shown.", "Counting from the valence-band top, the study from r²SCAN+rVV10's energies, in the same gap, has (+1/0) at 0.70 eV; (0/−1) at 0.81 eV; (−1/−2) at 1.00 eV; (−2/−3) at 1.02 eV.", "At a charge of +1, its 4 nearest Al (at first 2.67 Å away) move by up to 0.5 Å outwards and 0.4 Å inwards. At a charge of −1, one Al atom nearby moves 1.3 Å towards the site, and then has 2 Al at 2.81 to 2.87 Å and 3 Sb at 2.81 to 3.19 Å. At a charge of −3, one Al atom nearby moves 2.9 Å, into the empty site, and then has 3 Al at 2.54 Å.", "The defect's own relaxation in HSE06 gained 0.02 eV at +1, 0.02 eV at 0, 0.01 eV at −1, 0.01 eV at −2 and 0.01 eV at −3.", "The following capture's numbers are only for information, and aren't settled, since one of its two states isn't counted as stable. At a charge of −1 the defect can capture a hole from the valence-band top, which frees 0.90 eV. The atoms then move, by 4.0 amu^½ Å in mass-weighted distance, and give 0.38 eV to phonons, so the emission peaks at 0.52 eV. By the forces that set off that motion, the phonons' mean energy is 22 meV, and so the Huang–Rhys factor is 17. That makes the band 0.21 eV wide at half its height in the cold, and 0.34 eV at 300 K. The two states' parabolas cross 0.18 eV up, which is the classical barrier to capture without light. Any error in HSE06's gap passes into these energies. This capture is at the level (0/−1), 0.90 eV above the valence-band top and 0.86 eV below the conduction-band bottom. That isn't among the levels above, since the state at a charge of 0 misses being stable by 0.02 eV where it comes nearest. In that state, with one unpaired electron and 50% of the atoms' spin on two Al, its 4 nearest Al (at first 2.67 Å away) move by up to 0.5 Å outwards and 0.7 Å inwards.", "Not every starting structure settled in the search for a distortion that traps a hole at a charge of −1, so a lower state at a charge of 0 may have been missed.", "At a charge of −3 it has in effect become Al on Sb's site beside a vacancy of Al. No barrier to that change was calculated, so a plain vacancy may persist, with other levels. Only the nearest neighbours are listed, so longer bonds may be left out.", "The study in r²SCAN has these doubts, which the hybrid hasn't tested. With the Fermi level at the conduction-band bottom, Al on Sb's site and a distant vacancy of Al together cost 0.6 eV less, so there this vacancy may turn into such a pair."]}, "run_times": {"this_property": ["Our DFT code, r²SCAN single point, 2 runs (2 atoms): 2 s (6×6×6 k-mesh) and 2 s (9×9×9 k-mesh) on 4 vCPUs (AMD EPYC).", "Our DFT code, r²SCAN single point with band energies, 3 runs (2 atoms): from 2 s (6×6×6 k-mesh, bands at 46 k-points) to 3 s (6×6×6 k-mesh, bands at 19 k-points) on 4 vCPUs (AMD EPYC), summing to 7 s.", "Our DFT code, HSE06 single point with band energies (2 atoms, 6×6×6 k-mesh, bands at 3 k-points): 6 s on 16 vCPUs (AMD EPYC).", "Our DFT code, r²SCAN DFPT Γ-point phonons, permittivity and Born charges with their ground state (2 atoms, 6×6×6 k-mesh, 11×11×11 k-mesh for the density and further k-points of its own for the field's response): 11 s on 4 vCPUs (AMD EPYC).", "pydefect, finite-size charge corrections, 30 runs: 2 to 3 s each on 4 vCPUs, summing to 64 s.", "Its runs, timed or not, include those on the perfect crystal, and the semilocal search for the defect's structures."]}}